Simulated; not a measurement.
{"formula": "CaLa2YRh", "space_group": "P4/mmm", "property": "plasma frequency and Fermi velocity", "method": {"name": "r²SCAN", "program": "The DFT code and BoltzTraP2 26.3.1", "known_error": "In our tests on 28 metals, its plasma frequencies missed the measured ones by 13% in the median and were mostly too high, most of all in the magnets Fe and FeSn, at 1.7 and 2.6 times the measured."}, "notes": ["BoltzTraP2 interpolated the bands from 292 irreducible k-points. The sums over the Fermi surface are at 300 K, without spin–orbit coupling. The plasma frequency is Drude's, unscreened. All electrons are taken to have one mean free path λ, which isn't calculated. Correlations that make electrons heavier are left out."], "structure": {"cell": {"a": 5.621, "c": 5.67}, "sites": [["Ca", "1a", 0, 0, 0], ["La", "2e", 0, 0.5, 0.5], ["Y", "1c", 0.5, 0.5, 0], ["Rh", "1d", 0.5, 0.5, 0.5]], "relaxed_in": "r²SCAN", "starting_structure": "a calculated one from the Alexandria database"}, "values": {"plasma_frequency_eV": 2.95, "rms_fermi_velocity_1e5_m_per_s": 2.98, "resistivity_times_mean_free_path_1e-16_ohm_m2": 18.8, "lowest_plasma_frequency_eV": 2.9, "highest_plasma_frequency_eV": 2.97, "resistivity_times_mean_free_path_along_best_axis_1e-16_ohm_m2": 18.5, "resistivity_times_mean_free_path_along_worst_axis_1e-16_ohm_m2": 19.2}, "ground_state": {"method": "r²SCAN", "program": "dft", "energy_above_hull_meV_per_atom": 86, "magnetic_order": "none"}, "notes_on_the_results": {"notes": ["The plasma frequency is 2.97 eV in the ab plane and 2.90 along c, with a root mean square of 2.95. On their own k-mesh, these sums have 1.34 states per eV and atom at the Fermi level.", "The resistivity times λ is 18.5 × 10⁻¹⁶ Ω m² in the ab plane and 19.2 along c, with a harmonic mean of 18.8."]}, "run_times": {"this_property": ["r²SCAN single point with band energies, 2 runs (5 atoms, 250 k-points): 25 s (bands at 50 k-points) and 29 s (bands at 120 k-points) on 4 vCPUs (Intel Xeon).", "r²SCAN single point with band energies, 3 runs (5 atoms, 250 k-points): from 5 s to 6 s (both of those: bands at 320 k-points) on 16 vCPUs (AMD EPYC), summing to 16 s.", "BoltzTraP2, band interpolation and Boltzmann transport, 3 runs (5 atoms): from 2 s (6 bands, 120 irreducible k-points) to 3 s (6 bands, 292 irreducible k-points) on 4 vCPUs (Intel Xeon), summing to 8 s.", "Together these used 8.4 vCPU-minutes."]}}